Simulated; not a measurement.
{"formula": "LaMg2PtAu", "space_group": "I4mm", "property": "orbital make-up of the electronic states", "method": {"name": "r²SCAN, with Löwdin's projections of the states", "program": "our DFT code", "known_error": "In our tests on 61 crystals, our DFT code and VASP agreed within 0.05 eV on a centre and 1 point on a share nine times in ten, but another choice of orbitals often changes a share by 10 to 60% of itself, and typically moves a centre by 0.1 eV, or by 0.3 for an early metal's d and 0.7 for a metal's p."}, "notes": ["Our DFT code projects the states on free atoms' orbitals, made orthogonal by Löwdin's method, and our own script averages over energy, so counts and shares are approximate.", "A shell's centre is the mean energy of the middle 80% of its filled states, over all its element's atoms, and its marks are the means around their 10% and 90% points. Its count includes its share of the bonds, so a formally empty shell has one too.", "Energies are from the Fermi level, and states are counted down to −12 eV, or −17 for La 5d. A shell may have gaps between its marks, so its centre is a mean and needn't be a level. Weight in a distant band can pull a mark far out, and the centre too.", "Densities of states are of both spins, and are converged to about 5%, except beside narrow peaks and in dips. Those at the Fermi level are averaged over about 0.1 eV, so beside a steep edge they take in its tail.", "The d shell of La is wide enough to take in part of the neighbours' states, so its weight in the filled states and at the Fermi level can be too high.", "The f shell of La is empty in the free atom, so its count is mixed in from other states, and its weight in the filled states and at the Fermi level depends much on the projection.", "These states are calculated without spin–orbit coupling, which would split Au 5d and Pt 5d."], "caution": "Some of these results are doubtful; see the notes after them.", "structure": {"cell": {"a": 4.158, "c": 12.729}, "sites": [["La", "2a", 0, 0, 0], ["Mg", "4b", 0, 0.5, 0.2374], ["Pt", "2a", 0, 0, 0.6004], ["Au", "2a", 0, 0, 0.38]], "relaxed_in": "r²SCAN", "starting_structure": "a calculated one from the Open Quantum Materials Database"}, "values": {"filled_shells": {"La 5d": {"electrons_per_atom": 2.2, "centre_eV": -2.59, "lower_mark_eV": -5.5, "upper_mark_eV": -0.3}, "La 4f": {"electrons_per_atom": 0.2, "centre_eV": -2.21, "lower_mark_eV": -4.9, "upper_mark_eV": -0.2}, "Pt 5d": {"electrons_per_atom": 9.3, "centre_eV": -3.35, "lower_mark_eV": -4.4, "upper_mark_eV": -2.6}, "Au 5d": {"electrons_per_atom": 9.7, "centre_eV": -5.17, "lower_mark_eV": -5.7, "upper_mark_eV": -4.2}}, "states_at_the_fermi_level_per_eV_per_atom": 0.57, "mean_states_per_eV_per_atom_in_ranges_from_the_fermi_level": {"−1.5 to 0 eV": 0.39, "−0.3 to 0 eV": 0.46, "0 to 0.3 eV": 0.63, "0 to 1.5 eV": 0.64}, "shares_at_the_fermi_level_percent": {"La 5d": 36, "Pt 5d": 6, "La 4f": 5, "Au 5d": 2, "the rest": 51}, "states_at_the_fermi_level_per_eV_per_atom_of_its_element": {"La 5d": 1.03, "La 4f": 0.13, "Pt 5d": 0.17, "Au 5d": 0.059}}, "ground_state": {"method": "r²SCAN", "program": "our DFT code", "energy_above_hull_meV_per_atom": 1, "magnetic_order": "none"}, "notes_on_the_results": {"notes": ["Within 1.5 eV of the Fermi level the density of states, per eV and atom and averaged over about 0.1 eV, is highest (0.84) at +1.10 eV. Within 1.5 eV of the Fermi level it is lowest (0.31) at −1.35 eV.", "The rest of the states lies in shells that aren't named, such as most elements' outer s, or in no orbital, as between the atoms. At the Fermi level it is so large that the named shells are a poor description. Most metals' empty p shells aren't projected on, so their neighbours' counts and shares take in part of that weight."]}, "run_times": {"this_property": ["Our DFT code, r²SCAN single point with density of states (5 atoms, 9×9×9 k-mesh, 17×17×17 k-mesh for the density of states): 19 s on 16 vCPUs (AMD EPYC)."]}}